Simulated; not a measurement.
{"formula": "Ta3WMo8", "space_group": "Immm", "property": "optical response and colour of a metal", "method": {"name": "r²SCAN", "program": "dft", "known_error": "In our tests on 21 metals, its reflectance near 633 nm missed the measured one by 4 percentage points in the median, but by 19 to 28 in copper, TiN and AuAl₂, and in an earlier test by 38 in VN."}, "notes": ["The spectrum is that of independent particles, without local fields or spin–orbit coupling. The free electrons' damping isn't calculated, but taken as 0.1 eV. The transitions between bands are smeared by 0.1 eV, and their lifetimes, which would smooth peaks and dips, are left out.", "A reflectance is a flat surface's at normal incidence, and the colour is that of its mirror reflection in daylight. They and ε are means over polarisations. The film is free-standing and has that mean ε, and the sunlight is AM1.5G. The sphere is far smaller than the wavelength, and a value for a range is a mean over photon energy.", "The lowest plasmon is taken as the first energy at which ε₁ rises through zero with an ε₂ under 2, or under 5 if that zero is sharp. The strongest peak of energy loss can lie far higher. Over 8 eV ε₁ often grazes zero, so the plasmon can be many eV wide, and another zero could have counted. Its energy hasn't been tested against measurement."], "values": {"unscreened_plasma_energy_of_free_electrons_eV": 6.41, "least_unscreened_plasma_energy_over_polarisations_eV": 6.18, "polarisation_of_plasmon_and_onset": "none, as they are those of the mean ε", "lowest_plasmon_eV": 10.83, "interband_onset_eV": null, "reflectance_percent": {"450 nm": 58, "550 nm": 55, "633 nm": 58, "650 nm": 58}, "permittivity_at_633_nm": {"ε1": -0.42, "ε2": 25}, "interband_ε2": {"0.5 eV": 48, "0.75 eV": 37, "1 eV": 40, "1.25 eV": 38, "1.5 eV": 32, "2 eV": 25, "3 eV": 25, "5 eV": 21}, "plasmonic_quality_−ε1/ε2_at_633_nm": 0.02, "colour_CIELAB": {"L*": 79, "a*": 3, "b*": -2, "C*": 3}, "sunlight_absorbed_by_an_opaque_piece_percent": 35, "daylight_through_a_10_nm_film_percent": 17, "width_of_hyperbolic_range_eV": 0.0, "absorption_of_a_small_sphere_in_water_um2_per_um3": {"400 to 700 nm": 9.7, "700 to 1350 nm": 4.0}, "mean_interband_ε2_from_800_to_2500_nm": 37}, "structure": {"cell": {"a": 4.498, "b": 9.01, "c": 9.57}, "sites": [["Ta", "2a", 0, 0, 0], ["Ta", "4h", 0, 0.2501, 0.5], ["W", "2d", 0.5, 0, 0.5], ["Mo", "4i", 0, 0, 0.332], ["Mo", "4j", 0.5, 0, 0.1708], ["Mo", "8l", 0, 0.2519, 0.1696]], "relaxed_in": "r²SCAN", "starting_structure": "a guess, made by putting other elements into another crystal's structure, and relaxing or resizing it with learned potentials"}, "ground_state": {"method": "r²SCAN", "program": "dft", "energy_above_hull_meV_per_atom": 0, "magnetic_order": "none"}, "notes_on_the_results": {"notes": ["The free electrons' plasma energy is 6.41 eV (6.5 along a, 6.6 along b and 6.2 along c). The mean ε₁ first rises through zero at 1.99 eV, but with an ε₂ of 25 that is too damped to count as a plasmon. The lowest zero that is sharp, or has little loss, is the plasmon at 10.83 eV.", "The mean ε₂ of the transitions between bands is already over 1 at 0.3 eV, the lowest energy that is looked at, so no onset is given. A clear window, in which it stays under 1 just above the plasmon, is looked for only where the plasmon lies under 5 eV.", "At 633 nm, depending on the polarisation, it reflects 57% along a, 57% along b and 59% along c, a contrast of 3 points by the unrounded values.", "The absorption of a small sphere of it in water has no strong, clear peak between 0.5 and 5 eV, but rises to 25 μm² per μm³ by 5 eV. The sphere's plasmon needs ε₁ near −3.5 and a small ε₂.", "From 3.53 eV to 4.27 eV, ε₁ is negative for one polarisation and positive for another, and that is the widest of several such stretches. But to count as hyperbolic it has to be larger in size than ε₂ in both, and no such range is 0.05 eV wide. Within that stretch it comes nearest at 3.75 eV, where ε is −1.0 + 20i along a, −1.5 + 20i along b and 1.4 + 19i along c."]}, "run_times": {"this_property": ["r²SCAN single point with independent-particle optics (12 atoms, 320 k-points, 80-point k-mesh for the optics, 204 bands, k·p interpolation between the k-points): 3.0 min on 4 vCPUs (AMD EPYC)."]}}